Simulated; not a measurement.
{"formula": "InTaO4", "space_group": "P2/c", "property": "relaxed structure and ground state", "method": {"name": "r²SCAN", "program": "dft", "spin_orbit_shift_from": {"band gap": "r²SCAN+SOC", "formation energy": "r²SCAN+SOC"}, "in_general": "The crystal is relaxed with density functional theory in a plane-wave PAW code, using r²SCAN, a meta-GGA functional, with spin. DFT starts from a learned potential's guess (PET-MAD or PET-OMat) where that lies near the starting structure, and from the starting structure too where the guess goes far. A few collinear magnetic orders are tried wherever a moment survives, and the relaxation keeps the starting symmetry unless such an order lowers it. All this is at 0 K, for perfectly ordered crystals, without zero-point energy, spin–orbit coupling, a Hubbard U or long-range dispersion forces."}, "structure": {"cell": {"a": 4.843, "b": 5.799, "c": 5.168, "beta": 91.31}, "sites": [["In", "2e", 0, 0.1772, 0.25], ["Ta", "2f", 0.5, 0.6733, 0.25], ["O", "4g", 0.2404, 0.1202, 0.5994], ["O", "4g", 0.2856, 0.3969, 0.0633]], "relaxed_in": "r²SCAN", "starting_structure": "a measured one from the Crystallography Open Database", "before_relaxation": {"space_group": "P2/c", "cell": {"a": 4.83, "b": 5.775, "c": 5.157, "beta": 91.43}, "sites": [["In", "2e", 0, 0.1784, 0.25], ["Ta", "2f", 0.5, 0.674, 0.25], ["O", "4g", 0.2398, 0.1191, 0.5986], ["O", "4g", 0.2848, 0.397, 0.0632]]}}, "values": {"volume_Å3_per_atom": 12.09, "density_g_per_cm3": 8.23, "formation_energy_eV_per_atom": -2.632, "cohesive_energy_eV_per_atom": 6.25, "band_gap_eV": 4.26, "least_direct_gap_eV": 4.45, "formation_energy_with_spin_orbit_eV_per_atom": -2.628, "band_gap_with_spin_orbit_eV": 4.25, "magnetic_order": "none"}, "measured": ["Measured at an unlisted temperature: a = 4.830 Å, b = 5.775 Å, c = 5.157 Å and β = 91.43° (Malingowski et al., Inorganic Chemistry, 2012; COD 4329321). The relaxed volume is 0.9% larger. In the measured cell, the relaxed fractional coordinates put every atom within 0.01 Å of its measured place."], "notes_on_the_results": {"notes": ["Relaxed InTaO₄: space group P2/c, 12 atoms in the primitive cell, 12.09 Å³ per atom, 8.23 g/cm³", "Neighbours: In has 6 O (2 at 2.13, 2 at 2.15 and 2 at 2.23 Å) [InO₆ octahedron, angles 79 to 106°]. Ta has 6 O (2 at 1.89, 2 at 1.99 and 2 at 2.13 Å) [TaO₆ octahedron, uneven bonds, angles 75 to 101°]. O1 has 1 Ta at 1.89 Å and 2 In at 2.15 and 2.23 Å. O2 has 2 Ta at 1.99 and 2.13 Å and 1 In at 2.13 Å. The shortest Ta–Ta distance is 3.27 Å, In–In 3.30 Å and In–Ta 3.61 Å.", "Formation energy: −2.632 eV per atom, from tetragonal In (space group I4/mmm), bcc Ta (space group Im-3m) and O₂ molecules.", "Magnetism: no moments survive from a start with parallel spins.", "Band gap (r²SCAN): 4.26 eV, indirect, from a point near k = (0.33, 0, −0.26) to a point near k = (0.13, 0, 0.45). The least direct gap is 4.45 eV, at a point near k = (0.09, 0, 0.4). Here k is in the reciprocal axes of the conventional cell.", "Band gap in r²SCAN, with spin–orbit coupling: 4.25 eV, against 4.26 eV without it. With it the least direct gap is 4.44 eV.", "In r²SCAN the coupling raises the formation energy by 0.004 eV per atom, to −2.628."]}, "run_times": {"this_calculation": ["r²SCAN single point, 3 runs (12 atoms): from 4 s (48 k-points) to 15 s (72 k-points, spin-polarised) on 4 vCPUs (AMD EPYC), summing to 30 s.", "r²SCAN relaxation (12 atoms, 72 k-points, 5 steps): 29 s on 4 vCPUs (AMD EPYC).", "r²SCAN single point with band energies (12 atoms, 72 k-points, bands at 149 k-points): 6 s on 16 vCPUs (AMD EPYC).", "r²SCAN single point with band energies, 2 runs (12 atoms, 72 k-points): 6 s (bands at 20 k-points) and 7 s (bands at 21 k-points) on 4 vCPUs (AMD EPYC).", "r²SCAN+SOC single point with band energies (12 atoms, 48 k-points, bands at 16 k-points): 12 s on 16 vCPUs (AMD EPYC).", "Together these used 9.6 vCPU-minutes."]}}